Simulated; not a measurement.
{"title": "Selective deposition: binding and first reactions of HfCl₄ [hafnium tetrachloride] on bare amorphous HfO₂", "notation": "A star marks what is bound to the surface.", "series": [{"series": "Selective deposition: HfCl₄ [hafnium tetrachloride] on each surface", "what_changes": "the surface"}, {"series": "Selective deposition: each precursor on bare amorphous HfO₂", "what_changes": "the precursor"}], "method": {"slab": "The slab was cut from a glass that the learned potential PET-MAD-S 1.6 quenched from the melt, and that r²SCAN+rVV10 relaxed to zero stress. Its lower part is held, and carries three split water molecules. That potential placed the water, and annealed the slab, and r²SCAN+rVV10 then chose among several forms. For this record DFT relaxed all but the 49 held atoms of the slab's 93 (Hf₂₈H₆O₅₉), in a periodic cell of 11.05 by 10.82 Å at 92° (1.19 nm²) that is 30 Å high.", "dft": "Plane-wave PAW DFT, with a cutoff of 540 eV (around which the plane waves fade out), the Γ point alone, Gaussian smearing of 0.01 eV and a dipole correction. Each gas is one molecule in a box, at the same cutoff. Structures were converged on r²SCAN+rVV10's own forces, to 0.03 eV/Å unless a doubt says otherwise, by our optimiser, in which a learned potential only chooses the next point. Each energy is then a single point with a search for lower electronic states, magnetic ones included. The values in HSE06-D3(BJ), optB88-vdW, rev-vdW-DF2 and ωB97M-V are such single points on r²SCAN+rVV10's structures, and not those methods' own minima or saddles.", "search_for_poses": "Poses of the whole molecule were proposed by the learned potential PET-MAD-S 1.6.0 and another learned potential, from 208 starts and by brief heating. DFT relaxed 6 of the lowest. The bound state is the lowest that stayed whole, of those and of the reactions' own starts, and a lower one may exist.", "search_for_reactions": "The sorts of reaction were chosen by rule, from the molecule's groups and the face's sites. Each was searched with the potential PET-MAD (PET-MAD-S 1.6, learned from r²SCAN without spin), with D3(BJ) added, from many docked starts at a few sites of each kind and from the lowest poses, by climbing from half-made bonds and by driving them. A second search with a learned potential proposed further paths. DFT followed the likeliest paths of the likeliest sorts, going by their tops and by how firmly their products are held. A product is its own path's, and a lower one may lie at another site. A saddle has a negative curvature in DFT, and was followed down on both sides. No barrier was searched for between the gas, the bound state and a path's own start. A lower path, or another reaction altogether, may exist.", "warnings": "The optimiser's points go through the program's interface for dynamics, which can warn of a trajectory's energy whenever the search jumps to an unrelated structure. A real change of electronic state at a given structure shows against its single point, and is then listed as a doubt.", "states": "All of these are r²SCAN+rVV10's, unless a key names another method. An atom's number is its place in the cell, and a bonded neighbour is any atom within about 1.3 times the sum of the covalent radii, which at a saddle can be a mere contact. Energies count from the surface before the step, with any arriving gas far away. An imaginary wavenumber is from DFT's curvature along a direction that the optimiser's model gave, so its size is a lower limit. A slab's gap and edges are those of the whole thin slab at its k-points, surface states and underside included, so they aren't the material's own. Where a molecule has no bound empty level, its LUMO is a state of its box. The dipole is the whole cell's, and is positive where its positive end is on top. Positions are those of the molecule and the atoms that hold it, with the vacuum along +z."}, "known_errors": ["This method's transition states missed our check against measurements: r²SCAN+rVV10 put 18 of 19, mostly of small molecules on silicon and metals, lower against the gas than experiments do, and was off by 0.38 eV on average (76% of their mean size, or 3.7 decades in a rate at 250 °C), and rev-vdW-DF2 by 0.30 eV (59%). A second check judged r²SCAN+rVV10's mean errors by pass marks that we fixed beforehand. Its measurements are mostly of small molecules, and its desorptions mostly of weakly bound ones, near 200 K. The 55 free-energy barriers to desorption from metals were 22% off, mostly too high, which passes, but is no better than guessing one value for all (rev-vdW-DF2 was 30% off, mostly too low, and misses). Without Au and Ag r²SCAN+rVV10's error is 32%, which would miss. The 31 on bare oxides and graphite were 18% off, which passes (rev-vdW-DF2 was 29% off, and misses). The 20 prefactors of desorption were 1.5 decades off, mostly too high, which only just passes, but is no better than guessing one value for all. The 16 free-energy barriers to a first reaction on metals were 26% off, mostly too low, which misses (rev-vdW-DF2 was 26% off, mostly too low, and misses). The 14 free-energy barriers to a layer's decomposition on metals were 51% off, mostly too high, which misses, and is no better than guessing one value for all (rev-vdW-DF2 was 50% off, and misses). The worst was four times too high, in a perfect layer that left its fragments no free site, and 3 more layers gave no value. The 10 chances that a precursor reacts at a collision were 4.2 decades off, too high in 8, which misses, and is no better than guessing one value for all (rev-vdW-DF2 was 4.0 decades off, too high in 8, and misses). About half of those references are our estimates from the dose that saturates a face, whereas the calculation is for its best site. The 12 chances that H₂ or CH₄ reacts at a collision with a metal were 1.6 decades off, too high in 12, which passes (rev-vdW-DF2 was 1.0 decades off, too high in 10, and passes). The 43 full layers' densities were 27% off, which misses. On metals the outcome was right for 42 of 43 molecules that react on heating, and 18 of 27 that leave whole, which misses. Another 5 of its slowest cases hadn't ended. No rate was checked for a precursor of Mo, Ru or Hf, on a native oxide, or for any precursor on a layer.", "In r²SCAN+rVV10, 39 bound states moved by 0.02 eV on average (1% of the binding), and by 0.2 eV at most. The tops of 34 fastest reactions moved by 0.11 eV (11% of the barrier): four were lower by 0.1 to 0.5 eV, and three were higher, the worst by 0.8 and 1.2 eV. Once a slower reaction's top fell by 0.5 eV, which made it the fastest. Both searches share their potentials and their rules for sites, so they can miss the same path.", "Outside the rates, energies are electronic ones, extrapolated to no smearing, with no zero-point, thermal or entropy terms and no spin–orbit coupling. They hold for this slab and coverage, and the slab's size wasn't varied for this case.", "The face is one ideal slab, without steps, defects or impurities other than any that its description names, and it carries one such molecule in each cell.", "These are calculated steps on ideal slabs, and no forecast of whether or where a film grows, even where the methods agree. A rule that we built on such steps called 22 of 50 published cases of selective deposition rightly (44%), where always saying “no selectivity” gets 25."], "doubts": ["This is one patch of 1.2 nm² of one glass, whose sites differ from each other and from other patches'.", "Some of these results are doubtful; see the notes after them."], "binding": {"value": {"quantity": "adsorption energy, which is negative where it binds. With its sign turned it's the barrier to desorption, if none lies in the way of adsorption", "eV": {"r²SCAN+rVV10": -3.71, "HSE06-D3(BJ)": -3.98, "optB88-vdW": -3.41, "rev-vdW-DF2": -3.18, "ωB97M-V": -3.96}, "agreement": "The slab's 5 methods with dispersion agree on the sign, and span 0.80 eV, or 22% of r²SCAN+rVV10's value."}, "relaxed_poses_above_the_lowest_in_r²SCAN+rVV10_eV": "0.00, 0.01, 0.21, 0.29, 0.30, 0.54. These are the relaxations' own energies, before any search for a lower magnetic state.", "held_by": "2 bonds between its Hf and the face's O and 2 bonds between its Cl and the face's Hf", "shortest_distances_Å": {"its Hf to the face's O": 2.04, "its Cl to the face's Hf": 2.45}, "its_most_stretched_bond": "Hf–Cl, by 22%", "states": {"the surface alone": {"bonded_neighbours_Å": {"O82": "Hf64 1.97, Hf74 2.01", "Hf84": "O68 2.01, O83 2.01, O54 2.02, O81 2.06, O78 2.22"}, "bader_charges_e": {"O82": -1.26, "Hf84": 2.67}, "gap_eV": {"r²SCAN+rVV10": 4.29, "HSE06-D3(BJ)": 5.35}, "band_edges_from_the_vacuum_eV": {"r²SCAN+rVV10": {"highest_filled": -7.09, "lowest_empty": -2.8}, "HSE06-D3(BJ)": {"highest_filled": -7.79, "lowest_empty": -2.43}}, "dipole_e_Å": -0.37}, "the free molecule": {"bonded_neighbours_Å": {"Hf94": "Cl98 2.30, Cl95 2.30, Cl97 2.30, Cl96 2.30", "Cl98": "Hf94 2.30"}, "bader_charges_e": {"Hf94": 2.39, "Cl98": -0.6}, "homo_lumo_gap_eV": {"r²SCAN+rVV10": 5.88, "HSE06-D3(BJ)": 6.82}}, "the bound molecule": {"bonded_neighbours_Å": {"O82": "Hf94 2.04, Hf74 2.16, Hf64 2.17", "Hf84": "O81 1.97, O68 2.04, O54 2.15, O78 2.19, O83 2.33, Cl98 2.45", "Hf94": "O82 2.04, O83 2.17, Cl97 2.33, Cl96 2.41, Cl95 2.49, Cl98 2.80", "Cl98": "Hf84 2.45, Hf94 2.80"}, "bader_charges_e": {"O82": -1.34, "Hf84": 2.67, "Hf94": 2.56, "Cl98": -0.67, "sum over the atoms from the gas": -0.1}, "gap_eV": {"r²SCAN+rVV10": 4.33, "HSE06-D3(BJ)": 5.37}, "dipole_e_Å": -1.08}}, "vibrations": {"method": "r²SCAN+rVV10, harmonic, with imaginary wavenumbers written as negative", "moving_atoms": "Cl4HfO2", "zero_point_energy_less_the_reactants_eV": 0.02, "wavenumbers_per_cm": [628, 525, 495, 426, 385, 367, 303, 301, 283, 265, 169, 162, 132, 122, 111, 101, 95, 68, 63, 52, 42]}, "positions_Å": "O54 0.50 6.88 14.03; Hf64 2.32 10.15 14.64; O68 3.06 8.12 14.24; Hf69 -0.82 8.56 14.89; Hf74 4.61 11.93 16.29; O78 0.97 4.93 15.82; O81 3.48 5.34 15.29; O82 2.97 10.57 16.67; O83 1.11 8.82 15.87; Hf84 2.13 6.76 15.44; Hf94 1.43 9.81 17.77; Cl95 -0.84 8.80 17.96; Cl96 0.47 12.02 17.88; Cl97 2.28 9.76 19.94; Cl98 2.69 7.30 17.76"}, "reactions": [{"sort": "scission of its Hf–Cl bond", "equation": "HfCl₄ → HfCl₃* + Cl*", "reacting_bonds": {"where_the_path's_search_began": "with the molecule's Hf brought to an O atom bonded to two Hf, and its Cl to a Hf atom bonded to six O", "bonds_to_form": ["Hf94–O82", "Cl96–Hf79"], "bonds_to_break": ["Hf94–Cl96"]}, "outcome": "One saddle was found on the path.", "doubts": ["Some of these results are doubtful; see the notes after them."], "values": [{"quantity": "barrier, from the bound molecule to the highest saddle", "eV": {"r²SCAN+rVV10": 0.03, "HSE06-D3(BJ)": 0.04, "optB88-vdW": 0.01, "rev-vdW-DF2": 0.03, "ωB97M-V": 0.03}, "agreement": "The slab's 5 methods with dispersion span 0.03 eV."}, {"quantity": "energy of the highest saddle, from the reactants apart", "eV": {"r²SCAN+rVV10": -3.68, "HSE06-D3(BJ)": -3.94, "optB88-vdW": -3.4, "rev-vdW-DF2": -3.15, "ωB97M-V": -3.92}, "agreement": "The slab's 5 methods with dispersion agree on the sign, and span 0.79 eV, or 21% of r²SCAN+rVV10's value."}, {"quantity": "reaction energy with all the products on the surface, from the reactants apart", "eV": {"r²SCAN+rVV10": -3.98, "HSE06-D3(BJ)": -4.26, "optB88-vdW": -3.66, "rev-vdW-DF2": -3.43, "ωB97M-V": -4.16}, "agreement": "The slab's 5 methods with dispersion agree on the sign, and span 0.83 eV, or 21% of r²SCAN+rVV10's value."}], "notes": ["In the potential, 1 of the 25 paths that were found reached the product with no saddle."], "states": [{"state": "the path's start", "is": "a minimum", "energy_eV": -3.71, "lengths_Å": {"Hf94–O82": 2.04, "Cl96–Hf79": 3.69, "Hf94–Cl96": 2.4}, "bonded_neighbours_Å": {"Hf79": "O51 1.97, O75 2.05, O65 2.06, O78 2.09, O53 2.15, O81 2.67", "O82": "Hf94 2.04, Hf74 2.16, Hf64 2.17", "Hf94": "O82 2.04, O83 2.16, Cl97 2.33, Cl96 2.40, Cl95 2.50, Cl98 2.80", "Cl96": "Hf94 2.40"}, "bader_charges_e": {"Hf79": 2.66, "O82": -1.34, "Hf94": 2.55, "Cl96": -0.67, "sum over the atoms from the gas": -0.1}, "gap_eV": {"r²SCAN+rVV10": 4.34, "HSE06-D3(BJ)": 5.37}, "dipole_e_Å": -1.07, "other_bonds_since_the_reactants": "Hf69–Cl95, O83–Hf94 and Hf84–Cl98 formed, and Hf94–Cl98 parted"}, {"state": "the saddle", "is": "a saddle", "energy_eV": -3.68, "lengths_Å": {"Hf94–O82": 2.01, "Cl96–Hf79": 2.98, "Hf94–Cl96": 2.58}, "angles_deg": {"Cl96–Hf94–O82": 83, "Hf94–Cl96–Hf79": 116}, "imaginary_wavenumber_per_cm": 15, "bonded_neighbours_Å": {"Hf79": "O51 1.97, O75 2.03, O78 2.11, O65 2.13, O53 2.14, Cl96 2.98", "O82": "Hf94 2.01, Hf64 2.16, Hf74 2.17", "Hf94": "O82 2.01, O83 2.17, Cl97 2.33, Cl95 2.44, Cl96 2.58, Cl98 2.79", "Cl96": "Hf94 2.58, Hf79 2.98"}, "bader_charges_e": {"Hf79": 2.67, "O82": -1.34, "Hf94": 2.57, "Cl96": -0.71, "sum over the atoms from the gas": -0.11}, "gap_eV": {"r²SCAN+rVV10": 4.34, "HSE06-D3(BJ)": 5.42}, "dipole_e_Å": -1.06, "other_bonds_since_the_reactants": "O83–Hf94 and Hf84–Cl98 formed, and Hf94–Cl98 parted"}, {"state": "the path's end", "is": "a minimum", "energy_eV": -3.98, "lengths_Å": {"Hf94–O82": 1.94, "Cl96–Hf79": 2.39, "Hf94–Cl96": 4.08}, "bonded_neighbours_Å": {"Hf79": "O51 1.99, O75 2.06, O78 2.14, O53 2.17, O65 2.24, Cl96 2.39", "O82": "Hf94 1.94, Hf64 2.18, Hf74 2.25", "Hf94": "O82 1.94, O83 2.15, Cl95 2.34, Cl97 2.35, Cl98 2.52", "Cl96": "Hf79 2.39"}, "bader_charges_e": {"Hf79": 2.64, "O82": -1.32, "Hf94": 2.53, "Cl96": -0.67, "sum over the atoms from the gas": -0.07}, "gap_eV": {"r²SCAN+rVV10": 4.28, "HSE06-D3(BJ)": 5.29}, "dipole_e_Å": -0.97, "other_bonds_since_the_reactants": "O83–Hf94 and Hf84–Cl98 formed"}], "positions_Å": {"the saddle": "O51 3.76 2.96 14.66; O53 -0.09 3.10 14.24; Hf64 2.64 -0.67 14.61; O65 2.01 4.05 13.22; Hf74 4.94 1.18 16.27; O75 1.59 1.15 14.84; O78 1.02 4.94 15.83; Hf79 1.85 3.14 15.13; O82 3.29 -0.17 16.62; O83 1.37 -1.93 15.90; Hf84 2.14 6.79 15.49; Hf94 1.73 -0.81 17.72; Cl95 -0.55 -1.55 18.15; Cl96 1.05 1.67 17.61; Cl97 2.61 -0.70 19.87; Cl98 2.90 -3.35 17.82", "the path's end": "O51 3.76 2.94 14.72; O53 -0.09 3.10 14.23; Hf64 2.63 -0.66 14.64; O65 2.02 4.08 13.17; Hf74 4.99 1.22 16.28; O75 1.55 1.13 14.95; O78 0.99 5.03 15.73; Hf79 1.85 3.15 15.20; O82 3.31 -0.24 16.67; O83 1.39 -2.11 15.97; Hf84 2.11 6.75 15.41; Hf94 2.16 -1.32 17.81; Cl95 0.05 -0.55 18.44; Cl96 1.76 2.74 17.56; Cl97 3.35 -1.02 19.81; Cl98 2.94 -3.71 17.86"}, "notes_on_the_results": {"doubts": ["Its top has no imaginary vibration among the atoms that were moved, so it's very flat, or needs more of the face to move.", "By the path's start, O83–Hf94 and Hf84–Cl98 formed, and Hf94–Cl98 parted too. The energies include that."]}}], "rates": {"about": "Rates are by transition-state theory, from each named method's energies on r²SCAN+rVV10's structures, with a value for each temperature. The spread is the range of the methods' logarithms. rev-vdW-DF2 and optB88-vdW are close kin, so their agreement shows little. Gases are ideal, with their translation, rigid rotation, symmetry number and spin. Calculated vibrations are r²SCAN+rVV10's harmonic ones, of the whole molecule and of the surface's light atoms that it engages. A small imaginary one counts as real, and any under 50 cm⁻¹ is raised to that. Estimated vibrations come from a rule of ours, which turns a gas's rigid motions into soft vibrations and is fitted to calculated ones, so their prefactors are only typical ones. On 919 calculated states, most of them outside that fit, it misses the free energy's thermal part by 12% on average (about 13-fold in a rate at 280 °C), and by far more with bulky ligands, so it's shifted to match a like calculated state where there is one. Every site is taken to cover 0.2 nm², to match the calculated one, to ignore its neighbours and to trap each molecule that strikes it while it's empty. Desorption follows from that by detailed balance. “At once” marks a constant over kT/h, about 10¹³ s⁻¹, where this theory fails and no spread is given. A reaction's rate is how fast an unreacted site is converted for good, if that were its only reaction. A product can fall back until its by-product leaves, or until a further step uses it up, which is assumed to take a second. Only the time that a site spends unreacted is counted, so a rate can exceed that step's. The rate includes the wait for a molecule, so it can't exceed the collisions, and methods that all reach that limit may still differ on the barrier. Tunnelling, other conformers and a weakly bound molecule's free gliding are left out, so the spread isn't the whole error. These are single steps on an ideal face, and not rates of growth.", "celsius": [150, 250, 350, 450], "gas_pressure_Pa": 10, "log10_collisions_with_a_site_per_second": [4.2, 4.1, 4.1, 4.0], "the_whole_molecule": {"vibrations": "calculated", "entropy_of_adsorption_J_per_mol_K_at_250_C_and_1_bar": -179, "desorption": {"log10_prefactor_per_second_at_250_C": 17.2, "arrhenius_activation_energy_eV_at_250_C": {"r²SCAN+rVV10": 3.6, "rev-vdW-DF2": 3.07, "optB88-vdW": 3.3, "HSE06-D3(BJ)": 3.87, "ωB97M-V": 3.85}, "log10_rate_constant_per_second": {"r²SCAN+rVV10": [-25.7, -17.5, -11.9, -8.0], "rev-vdW-DF2": [-19.3, -12.3, -7.6, -4.2], "optB88-vdW": [-22.2, -14.6, -9.5, -5.9], "HSE06-D3(BJ)": [-29.0, -20.1, -14.1, -9.8], "ωB97M-V": [-28.6, -19.9, -13.9, -9.7], "spread": [9.7, 7.8, 6.5, 5.6]}}, "log10_share_of_sites_taken_if_it_did_not_react": {"r²SCAN+rVV10": [0.0, 0.0, 0.0, 0.0], "rev-vdW-DF2": [0.0, 0.0, 0.0, 0.0], "optB88-vdW": [0.0, 0.0, 0.0, 0.0], "HSE06-D3(BJ)": [0.0, 0.0, 0.0, 0.0], "ωB97M-V": [0.0, 0.0, 0.0, 0.0], "spread": [0.0, 0.0, 0.0, 0.0]}}, "reactions": [{"equation": "HfCl₄ → HfCl₃* + Cl*", "note": "By r²SCAN+rVV10 at 150 °C its product mostly falls back, so its rate rests on the assumed further step, and would be higher if that is quicker.", "vibrations": "calculated and estimated", "over_its_transition_state_from_the_bound_molecule": {"log10_prefactor_per_second_at_250_C": 13.2, "arrhenius_activation_energy_eV_at_250_C": {"r²SCAN+rVV10": 0.08, "rev-vdW-DF2": 0.07, "optB88-vdW": 0.06, "HSE06-D3(BJ)": 0.09, "ωB97M-V": 0.08}, "log10_rate_constant_per_second": {"r²SCAN+rVV10": [12.3, 12.5, 12.6, 12.7], "rev-vdW-DF2": [12.4, 12.5, 12.6, 12.7], "optB88-vdW": [12.5, 12.6, 12.7, 12.8], "HSE06-D3(BJ)": [12.2, 12.4, 12.5, 12.6], "ωB97M-V": [12.3, 12.4, 12.6, 12.7], "spread": [0.3, 0.2, 0.2, 0.2]}}, "log10_reverse_rate_constant_per_second": {"r²SCAN+rVV10": [9.1, 9.9, 10.4, 10.8], "rev-vdW-DF2": [9.2, 9.9, 10.4, 10.8], "optB88-vdW": [9.5, 10.1, 10.6, 11.0], "HSE06-D3(BJ)": [8.8, 9.6, 10.2, 10.6], "ωB97M-V": [9.8, 10.4, 10.9, 11.2], "spread": [1.0, 0.8, 0.7, 0.6]}, "log10_rate_of_first_reaching_its_product_per_site_per_second": {"r²SCAN+rVV10": [4.2, 4.1, 4.1, 4.0], "rev-vdW-DF2": [4.2, 4.1, 4.1, 4.0], "optB88-vdW": [4.2, 4.1, 4.1, 4.0], "HSE06-D3(BJ)": [4.2, 4.1, 4.1, 4.0], "ωB97M-V": [4.2, 4.1, 4.1, 4.0], "spread": [0.0, 0.0, 0.0, 0.0]}, "log10_rate_per_site_per_second": {"r²SCAN+rVV10": [3.2, 2.6, 2.2, 1.9], "rev-vdW-DF2": [3.1, 2.6, 2.2, 1.9], "optB88-vdW": [3.0, 2.5, 2.1, 1.8], "HSE06-D3(BJ)": [3.4, 2.8, 2.4, 2.0], "ωB97M-V": [2.4, 2.0, 1.7, 1.5], "spread": [1.0, 0.8, 0.7, 0.5]}}]}, "notes_on_the_results": {"doubts": ["The bound molecule has a bond far longer than in the gas (Hf–Cl, by 22%), so it's only loosely called whole."]}, "run_times": ["placing of the adsorbate's starts, by geometry alone: 2 s on 4 vCPUs (Intel Xeon).", "relaxations with a learned potential, and not DFT, 2 runs (98 atoms): 1 to 30 s each on one shared H100.", "anneals by molecular dynamics, and relaxations with a learned potential, and not DFT, 2 runs (98 atoms): 29 to 62 s each on one shared H100.", "search for poses with the learned potential PET-MAD-S 1.6.0 and D3 (98 atoms): 1,304 s on 16 vCPUs (AMD EPYC).", "r²SCAN+rVV10 relaxation, with the learned potential PET-MAD choosing the steps, 9 runs (93 to 98 atoms): 43 to 167 s each on 16 vCPUs (AMD EPYC, Intel Xeon).", "r²SCAN+rVV10 single point, with a search for lower electronic states, 7 runs (93 to 98 atoms): 87 to 287 s each on 16 vCPUs (AMD EPYC, Intel Xeon).", "r²SCAN+rVV10 relaxation of a molecule in the DFT code, with the learned potential PET-MAD choosing the steps (5 atoms): 19 s on 8 vCPUs (AMD EPYC).", "r²SCAN+rVV10 single point of a molecule in the DFT code, with a search for lower electronic states (5 atoms): 35 s on 8 vCPUs (AMD EPYC).", "search for the step's paths with the learned potential PET-MAD and D3(BJ) (98 atoms): 3,743 s on 16 vCPUs (AMD EPYC).", "first guesses at the step's saddles with the learned potential PET-MAD and D3(BJ) (98 atoms): 460 s on 16 vCPUs (AMD EPYC).", "searches for saddles and their ends with a learned potential, and not DFT, 3 runs (98 atoms): 24 to 105 s each on one shared H100.", "turning groups about their bonds, with no energies: 3 s on 4 vCPUs (AMD EPYC).", "checks of the proposed structures with the learned potential PET-MAD and D3(BJ) (98 atoms): 404 s on 8 vCPUs (AMD EPYC).", "r²SCAN+rVV10 search for saddles and their ends in the DFT code, with the learned potential PET-MAD choosing the steps (98 atoms): 514 s on 32 vCPUs (AMD EPYC).", "rev-vdW-DF2 single point of a molecule in the DFT code, with a search for lower electronic states (5 atoms): 25 s on 8 vCPUs (AMD EPYC).", "optB88-vdW single point of a molecule in the DFT code, with a search for lower electronic states (5 atoms): 25 s on 8 vCPUs (AMD EPYC).", "HSE06-D3(BJ) single point of a molecule in the DFT code, with a search for lower electronic states (5 atoms): 31 s on 8 vCPUs (AMD EPYC).", "ωB97M-V single point of a molecule in the DFT code, with a search for lower electronic states (5 atoms): 54 s on 8 vCPUs (AMD EPYC).", "rev-vdW-DF2 single point, with a search for lower electronic states, 2 runs (93 to 98 atoms): 117 to 138 s each on 16 vCPUs (Intel Xeon).", "optB88-vdW single point, with a search for lower electronic states, 2 runs (93 to 98 atoms): 54 to 99 s each on 16 vCPUs (AMD EPYC, Intel Xeon).", "HSE06-D3(BJ) single point, with a search for lower electronic states, 2 runs (93 to 98 atoms): 546 to 1,350 s each on 16 vCPUs (AMD EPYC, Intel Xeon).", "ωB97M-V single point, with a search for lower electronic states, 2 runs (93 to 98 atoms): 1,454 to 2,177 s each on 16 vCPUs (AMD EPYC).", "rev-vdW-DF2 single points on 3 structures in the DFT code, with a search for lower electronic states (98 atoms): 156 s on 16 vCPUs (AMD EPYC).", "optB88-vdW single points on 3 structures in the DFT code, with a search for lower electronic states (98 atoms): 139 s on 16 vCPUs (AMD EPYC).", "HSE06-D3(BJ) single points on 3 structures in the DFT code, with a search for lower electronic states (98 atoms): 1,218 s on 16 vCPUs (AMD EPYC).", "ωB97M-V single points on 3 structures in the DFT code, with a search for lower electronic states (98 atoms): 5,719 s on 16 vCPUs (AMD EPYC).", "r²SCAN+rVV10 force constants by finite differences in the DFT code, 5 runs (93 to 98 atoms): 166 to 2,078 s each on 16 vCPUs (AMD EPYC, Intel Xeon).", "r²SCAN+rVV10 force constants by finite differences in the DFT code (5 atoms): 127 s on 8 vCPUs (AMD EPYC)."]}